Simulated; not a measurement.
{"formula": "AgIn4Sn4", "space_group": "I-42m", "property": "plasma frequency and Fermi velocity", "method": {"name": "r²SCAN", "program": "The DFT code and BoltzTraP2 26.3.1", "known_error": "In our tests on 28 metals, its plasma frequencies missed the measured ones by 13% in the median and were mostly too high, most of all in the magnets Fe and FeSn, at 1.7 and 2.6 times the measured."}, "notes": ["BoltzTraP2 interpolated the bands from 528 irreducible k-points. The sums over the Fermi surface are at 300 K, without spin–orbit coupling. The plasma frequency is Drude's, unscreened. All electrons are taken to have one mean free path λ, which isn't calculated. Correlations that make electrons heavier are left out.", "The remaining notes are on the crystal's structure and ground state.", "r²SCAN puts grey tin, the reference for Sn, about 0.1 eV per atom too far below white tin, the metal (against the real difference in Mehl et al., arXiv:2010.07168). So a metal's formation energy can be about 0.1 eV too high for each Sn atom, as our fit to measured intermetallics also finds, with a wide scatter. That changes its energy above the hull only where elemental Sn is a competing phase."], "caution": "The crystal's structure or ground state is in some doubt; see the notes after the results.", "values": {"plasma_frequency_eV": 6.38, "rms_fermi_velocity_1e5_m_per_s": 9.27, "resistivity_times_mean_free_path_1e-16_ohm_m2": 11.9, "lowest_plasma_frequency_eV": 6.21, "highest_plasma_frequency_eV": 6.46, "resistivity_times_mean_free_path_along_best_axis_1e-16_ohm_m2": 11.6, "resistivity_times_mean_free_path_along_worst_axis_1e-16_ohm_m2": 12.8}, "structure": {"cell": {"a": 6.301, "c": 12.381}, "sites": [["Ag", "2a", 0, 0, 0], ["In", "8i", 0.2346, 0.2346, 0.3712], ["Sn", "8i", 0.2625, 0.2625, 0.1301]], "relaxed_in": "r²SCAN", "starting_structure": "a calculated one from the Alexandria database"}, "ground_state": {"method": "r²SCAN", "program": "dft", "energy_above_hull_meV_per_atom": 104, "magnetic_order": "none"}, "notes_on_the_results": {"notes": ["The plasma frequency is 6.46 eV in the ab plane and 6.21 along c, with a root mean square of 6.38. On their own k-mesh, these sums have 0.49 states per eV and atom at the Fermi level.", "The resistivity times λ is 11.6 × 10⁻¹⁶ Ω m² in the ab plane and 12.8 along c, with a harmonic mean of 11.9.", "The remaining notes are on the crystal's structure and ground state.", "The crystal's relaxation moved far from the starting structure."]}, "run_times": {"this_property": ["r²SCAN single point with band energies (9 atoms, 200 k-points, bands at 38 k-points): 57 s on 4 vCPUs (Intel Xeon).", "r²SCAN single point with band energies, 6 runs (9 atoms, 200 k-points): from 11 s (bands at 89 k-points) to 65 s (bands at 320 k-points) on 16 vCPUs, summing to 4.5 min.", "BoltzTraP2, band interpolation and Boltzmann transport, 4 runs (9 atoms, 9 bands): from 14 s (38 irreducible k-points) to 25 s (528 irreducible k-points) on 4 vCPUs (AMD EPYC), summing to 80 s.", "Together these used 82 vCPU-minutes."]}}